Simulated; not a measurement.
{"formula": "BaNi3", "space_group": "R-3m", "property": "magnetic ground state among collinear orders", "method": {"name": "r²SCAN", "program": "dft", "known_error": "On metals of V to Ni other than oxides and halides in our tests, it told rightly whether a magnet has a net moment or is an antiferromagnet in 82 of 96, made strong magnets' net moments 14% too large on average, and gave moments to 13 of 22 that have no magnetic order. Its competing phases and elements may have used any of our builds. Put on one zero, their energies agreed within 0.13 meV per atom in nine of ten, but about one magnetic run in fifty ended in another state."}, "notes": ["The moments are spins alone, and a site's is that within a sphere whose radius is about 0.4 of its atom's shortest bond.", "A label such as Ni1 counts that element's sites, in the structure's order.", "The polarisation is averaged over about 0.1 eV.", "Moments that are too large can reverse the polarisation's sign, as they do in iron.", "In our tests r²SCAN made most magnetic metals' net moments too large, a few by over half. A weak moment can be several times too large, and even a large one may not be real."], "caution": "Some of these results are doubtful; see the notes after them.", "structure": {"cell": {"a": 4.086, "c": 15.95}, "sites": [["Ba", "3a", 0, 0, 0], ["Ni", "3b", 0, 0, 0.5], ["Ni", "6c", 0, 0, 0.1803]], "relaxed_in": "r²SCAN", "starting_structure": "a calculated one from the Alexandria database"}, "values": {"magnetic_order": "ferromagnetic", "kind_of_order_is_decided_in_this_method": false, "net_moment_μB_per_formula_unit": 0.52, "magnetisation_T": 0.079, "site_moments_μB": {"Ni1": 0.32, "Ni2": 0.19}, "spin_polarisation_at_fermi_level_percent": 1, "list_of_orders": [{"order": "spins opposed in all of the Ni1–Ni2 pairs at 5.10 Å", "energy_meV_per_magnetic_atom": -0.5}, {"order": "parallel spins", "energy_meV_per_magnetic_atom": 0}, {"order": "no moments", "energy_meV_per_magnetic_atom": 2.8}]}, "ground_state": {"method": "r²SCAN", "program": "dft", "energy_above_hull_meV_per_atom": 32}, "notes_on_the_results": {"notes": ["By their coarse meshes of k-points, the list's energies can be several meV off.", "Learned potentials relaxed some other structures of this formula and put them higher, and DFT didn't calculate them, so one may still be lower.", "The magnetic order is undecided, since the lowest states are too close to rank with confidence. One of them has opposed spins and no net moment, and the values are for another. DFT often gives a metal weak moments that the real one lacks, so this one's may not be real.", "No state is clearly lower than this one, of those found from ten collinear starts. The list's distances and energies, per Ni, are from rougher runs with fewer k-points, on the structure relaxed from parallel spins. With the full k-points, and relaxed only where that promised a gain, the best other state lies 0.2 meV per Ni lower. That is so slight that parallel spins are shown by convention."]}}